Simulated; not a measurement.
{"formula": "Cu9O2(PO4)4(OH)2", "space_group": "P-1", "property": "band gap", "method": {"name": "HSE06, without phonons or spin–orbit coupling", "program": "dft", "known_error": "In our tests on nine magnetic oxides of copper, HSE06's gap was always wider than the measured one, by 1.4 eV on average."}, "notes": ["Whether the gap is direct is judged in the zone of the magnetic cell, which is twice as large as the crystal's primitive cell and folds its bands.", "Excitations within a partly filled d shell can absorb light far below this gap.", "The remaining notes are on the crystal's structure and ground state.", "r²SCAN can choose the wrong magnetic order, or give one to a crystal that really has none."], "structure": {"cell": {"a": 5.91, "b": 8.181, "c": 8.83, "alpha": 113.6, "beta": 102.41, "gamma": 94.3}, "sites": [["Cu", "1a", 0, 0, 0], ["Cu", "2i", 0.0296, 0.3234, 0.3584], ["Cu", "2i", 0.1784, 0.3962, 0.0526], ["Cu", "2i", 0.3184, 0.2175, 0.6795], ["Cu", "2i", 0.4352, 0.1804, 0.2895], ["H", "2i", 0.1304, 0.0432, 0.3777], ["P", "2i", 0.1995, 0.7532, 0.4067], ["P", "2i", 0.3373, 0.7276, 0.9693], ["O", "2i", 0.0081, 0.8267, 0.3155], ["O", "2i", 0.0819, 0.5981, 0.437], ["O", "2i", 0.1527, 0.5672, 0.9456], ["O", "2i", 0.1648, 0.2422, 0.1665], ["O", "2i", 0.2221, 0.1687, 0.4335], ["O", "2i", 0.2733, 0.9089, 0.0763], ["O", "2i", 0.3314, 0.9059, 0.584], ["O", "2i", 0.3327, 0.7103, 0.7888], ["O", "2i", 0.3671, 0.6744, 0.296], ["O", "2i", 0.415, 0.284, 0.9364]], "relaxed_in": "r²SCAN", "starting_structure": "a measured one from the Crystallography Open Database"}, "values": {"band_gap_eV": 3.65, "gap_type": "indirect", "least_direct_gap_eV": 3.68, "sizes_of_the_largest_moments_within_atomic_spheres_μB": {"Cu": 0.77, "O": 0.14}}, "ground_state": {"method": "r²SCAN", "program": "dft", "energy_above_hull_meV_per_atom": 0, "band_gap_eV": 1.17, "magnetic_order": "antiferromagnetic"}, "run_times": {"this_property": ["HSE06 single point with band energies (70 atoms, 6 k-points, bands at 9 k-points, spin-polarised): 2.0 min on 32 vCPUs (AMD EPYC)."]}}